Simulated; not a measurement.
{"formula": "HgIn2S4", "space_group": "Fd-3m", "property": "an insulator's gap by self-consistent GW, with excitons in the screening", "method": {"name": "QSGW with the vertex, starting from the crystal as relaxed in r²SCAN", "program": "VASP 6.6.1; our DFT code", "as_run": ["QSGW with the vertex, by VASP on top of our DFT code's G₀W₀, on the structure that r²SCAN relaxed in our DFT code, without spin–orbit coupling or phonons. Starting from HSE06, the levels and orbitals are iterated in both G and the screening, first plainly and then with the attraction between electrons and holes in the screening."], "by_quantity": ["band gap, least direct gap: QSGW with the vertex"], "in_general": "Quasiparticle self-consistent GW, with a vertex that adds the attraction between electrons and holes to its screening, and so removes most of plain QSGW's excess. A like method missed measured gaps by 0.3 eV on average over 101 crystals (Großmann and colleagues, 2025). Spin–orbit coupling and phonons, which both narrow gaps, are left out. Our DFT code calculates the first step and VASP the further cycles. Our own scripts extrapolate the first step in plane waves and k-points, add the cycles' change, corrected for their coarse mesh, and interpolate onto denser bands.", "caveats": ["The vertex's step is from 4 k-points, with 62 filled bands and 40 empty ones. The numerical error is about ±0.17 eV, its largest part from the vertex's bands and cycles."]}, "notes": ["QSGW with the vertex, by VASP on top of our DFT code's G₀W₀, on the structure that r²SCAN relaxed in our DFT code, without spin–orbit coupling or phonons. Starting from HSE06, the levels and orbitals are iterated in both G and the screening, first plainly and then with the attraction between electrons and holes in the screening.", "The attraction between electrons and holes makes the electrons screen more strongly, and that is what narrows the gap."], "structure": {"origin_choice": 2, "cell": {"a": 10.943}, "sites": [["Hg", "8a", 0.125, 0.125, 0.125], ["In", "16d", 0.5, 0.5, 0.5], ["S", "32e", 0.2601, 0.2601, 0.2601]], "relaxed_in": "r²SCAN", "starting_structure": "a measured one from the Crystallography Open Database"}, "values": {"band_gap_by_QSGW_with_the_vertex_in_eV": 1.62, "least_direct_gap_by_QSGW_with_the_vertex_in_eV": 1.86}, "notes_on_the_results": {"notes": ["Band gap by QSGW with the vertex: 1.62 eV, indirect, from a point near k = (0.56, 0.56, 0) to Γ. The least direct gap is 1.86 eV, at Γ. Here k is in the reciprocal axes of the conventional cell.", "Between the two edge states HSE06 gives a gap of 1.42 eV, one step of GW from it gives 1.72, QSGW gives 1.80 and QSGW with the vertex gives 1.62.", "Spin–orbit coupling changes r²SCAN's gap by under 0.02 eV, which isn't included."], "on_the_method": {"uncertainty_of_the_calculation": {"band gap": "0.17 eV"}}}, "run_times": {"this_calculation": ["Our DFT code, G₀W₀@HSE06 quasiparticle energies with their ground state (14 atoms, 16 k-points, 814 bands, 100 eV screening cutoff): 1.9 min on 4 vCPUs (Intel Xeon).", "Our DFT code, G₀W₀@HSE06 quasiparticle energies with their ground state (14 atoms, 3×3×3 k-mesh, 814 bands, 100 eV screening cutoff): 31 s on 16 vCPUs (Intel Xeon).", "Our DFT code, G₀W₀@r²SCAN quasiparticle energies with their ground state, 3 runs (14 atoms, 1 k-point): from 14 s (814 bands, 100 eV screening cutoff) to 39 s (1,663 bands, 165 eV screening cutoff) on 4 vCPUs (Intel Xeon), summing to 75 s.", "Our DFT code, G₀W₀@r²SCAN quasiparticle energies with their ground state (14 atoms, 1 k-point, 3,205 bands, 260 eV screening cutoff): 27 s on 16 vCPUs (Intel Xeon).", "Our DFT code, r²SCAN single point with band energies, 2 runs (14 atoms, 4×4×4 k-mesh): 12 s (bands at 4 k-points) and 12 s (bands at 2 k-points) on 4 vCPUs (Intel Xeon).", "Our DFT code, r²SCAN+SOC single point with band energies (14 atoms, 4×4×4 k-mesh, with a search for the band edges over many further k-points): 11 s on 16 vCPUs (AMD EPYC)."]}}